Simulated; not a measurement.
{"formula": "Ba3Ag2Sn4", "space_group": "C2/m", "property": "Mössbauer parameters", "of": {"nucleus": "119Sn"}, "method": {"name": "r²SCAN", "program": "dft", "known_error": "In our tests its isomer shifts missed 27 measured ones by 0.12 mm/s on average, and its splittings were typically a quarter off, and too large for tin(II)."}, "notes": ["The parameters are for atoms at rest. Velocities are for the γ ray of 23.87 keV. The splitting has the sign of eQVzz, for the excited level's tabulated quadrupole moment Q of −132 mb (Stone, IAEA, INDC(NDS)-0833, 2021). A site's number counts its element's sites in the structure's order.", "The isomer shift is against CaSnO₃ or SnO₂, from the density at the nucleus by a straight line that is fitted to the measured shifts of 27 sites. How well it ranks similar crystals hasn't been tested.", "Spin–orbit coupling is left out, which can move the gradients at and beside Sn. In our tests it moved some heavy elements' by next to nothing, and Bi's in Bi₂Se₃ by over half."], "caution": "The crystal's structure or ground state is in some doubt; see the notes after the results.", "values": {"sites": {"Sn1": {"isomer_shift_mm_per_s": 1.93, "quadrupole_splitting_mm_per_s": -0.57, "Vzz_1e21_V_per_m2": 6.91, "asymmetry": 0.15, "Vzz_axis": "towards a neighbouring Sn"}, "Sn2": {"isomer_shift_mm_per_s": 2.03, "quadrupole_splitting_mm_per_s": -1.05, "Vzz_1e21_V_per_m2": 11.5, "asymmetry": 0.8, "Vzz_axis": "along b"}}, "mean_isomer_shift_mm_per_s": 1.98}, "structure": {"cell": {"a": 13.167, "b": 4.779, "c": 9.793, "beta": 98.58}, "sites": [["Ba", "2a", 0, 0, 0], ["Ba", "4i", 0.3341, 0, 0.3356], ["Ag", "4i", 0.3926, 0, 0.7183], ["Sn", "4i", 0.0554, 0, 0.3865], ["Sn", "4i", 0.2808, 0, 0.9336]], "relaxed_in": "r²SCAN", "starting_structure": "a calculated one from the Alexandria database"}, "ground_state": {"method": "r²SCAN", "program": "dft", "energy_above_hull_meV_per_atom": 14, "magnetic_order": "none"}, "notes_on_the_results": {"notes": ["By Löwdin's projections, Sn1's valence shell holds 1.43 s and 3.13 p electrons, of which the p orbital along the axis of Vzz holds 0.91 electrons, and the two across it 1.11 each on average; Sn2's valence shell holds 1.42 s and 2.95 p electrons, of which the p orbital along the axis of Vzz holds 0.82 electrons, and the two across it 1.06 each on average. These counts move charge from anions to cations, so they compare only between sites with like neighbours, and to about 0.03 electron. In our tests such counts followed large changes of a gradient, but not always those of about 10%. In a few test crystals an s electron was worth about +3.6 mm/s of shift, and a p electron −0.4.", "The remaining notes are on the crystal's structure and ground state.", "The crystal's relaxation moved far from the starting structure."]}, "run_times": {"this_property": ["r²SCAN single point with electric field gradients, 2 runs (9 atoms): 24 s (750 k-points) and 44 s (1,512 k-points) on 16 vCPUs (AMD EPYC).", "r²SCAN single point (9 atoms, 375 k-points): 19 s on 16 vCPUs (AMD EPYC).", "Together these used 23 vCPU-minutes."]}}